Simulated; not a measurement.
{"formula": "Fe2Ni5Rh", "space_group": "Pbam", "property": "magnetocrystalline anisotropy and orbital moments", "method": {"name": "r²SCAN with spin–orbit coupling, in the projected form, by second variation, summed by tetrahedra, without the spins' canting", "program": "dft", "known_error": "On 20 ferromagnetic metals in our tests, given their measured structures and orders, it had the measured easy direction for 16 and the anisotropy constant within a factor of two for 10, but another order can reverse its sign. r²SCAN has no unique form for spins that can tilt. On 60 random magnets with small cells, in the DFT code but with smearing, older PAW data and coarser k-meshes, the spin–orbit part in its multicollinear form, which we trust less, differed from the projected form's by a median of 21%, and had the other sign for 6."}, "notes": ["The anisotropy field is 2K/M, the magnetic hardness is √(K/μ₀M²), and the bound on the energy product is for a coercivity as large as that field.", "The anisotropy is for 0 K, and includes the dipolar energy. We haven't tested the orbital moments against measurements.", "An element's sites are numbered as they come in the structure.", "The remaining notes are on the crystal's structure and ground state.", "r²SCAN can give a metal moments that are too large, or that the real one lacks, and can choose the wrong order."], "caution": "The crystal's structure or ground state is in some doubt; see the notes after the results.", "values": {"anisotropy_constant_MJ_per_m3": 0.18, "anisotropy_energy_meV_per_magnetic_atom": 0.015, "easy_axis": "a", "hard_axis": "c", "direction_is_clear_of_the_k_point_error": true, "anisotropy_field_T": 0.34, "magnetic_hardness_parameter": 0.35, "bound_on_the_energy_product_kJ_per_m3": 274, "spin_magnetisation_T": 1.36, "orbital_moments_μB": {"spins along a": {"Fe": 0.053, "Ni1": 0.051, "Ni2": 0.045, "Ni3": 0.045, "Rh": 0.04}, "spins along b": {"Fe": 0.053, "Ni1": 0.047, "Ni2": 0.045, "Ni3": 0.047, "Rh": 0.04}}}, "structure": {"cell": {"a": 5.073, "b": 10.128, "c": 3.54}, "sites": [["Fe", "4g", 0.2473, 0.1279, 0], ["Ni", "2b", 0, 0, 0.5], ["Ni", "4g", 0.2405, 0.8716, 0], ["Ni", "4h", 0.0066, 0.2478, 0.5], ["Rh", "2d", 0, 0.5, 0.5]], "relaxed_in": "r²SCAN", "starting_structure": "a calculated one from the Alexandria database"}, "ground_state": {"method": "r²SCAN", "program": "dft", "energy_above_hull_meV_per_atom": 0, "magnetic_order": "ferromagnetic"}, "notes_on_the_results": {"notes": ["Spin–orbit coupling is added to the collinear state by second variation. In r²SCAN the spin moments within atomic spheres are Fe 3.22, Ni1 0.84, Ni2 0.83, Ni3 0.83, Rh 0.70 μB. The magnetic atoms are taken to be those of Fe, Ni1, Ni2 and Ni3.", "The easiest direction is a. Spins along b cost 0.0147 meV per magnetic atom more, and along c, the hardest, 0.0294. The barrier between the first two is K = 0.182 MJ/m³, to within about 0.043 from the k-points and how they are summed.", "In meV per magnetic atom, the energy along b less that along a is made of +0.0128 from spin–orbit coupling in second variation with smearing, +0.0020 from removing the smearing and +0.0000 from the dipolar fields between the atoms (without a sample's shape). Half the change in each element's spin–orbit energy is Fe +0.0046, Ni +0.0073, Rh +0.0009. That splits what two elements cause together equally between them, and would add up to the first part if second order were exact.", "Orbital moments are means over a site's atoms, projected on orthogonalised (Löwdin) atomic orbitals, in second variation, and positive where parallel to the atom's spin.", "The dipolar part is summed over the spin density of the run without spin–orbit coupling. It leaves out each atom's field on itself, taking an atom to be all the points that lie nearest to it.", "In its projected form, r²SCAN sees the spin density only along the direction that is being tested, so a tilt of the spins away from that direction has no exchange field. Symmetry lets the spins cant when they lie along some of these directions. The projected form leaves out the energy of that canting, which can exceed the whole anisotropy, and reverse its sign.", "The finest k-mesh has 1,728 points. The directions' energies are summed on it by tetrahedra, which have no smearing but converge more slowly with the k-mesh. The density, the spin and orbital moments and the elements' shares have a Gaussian smearing of 0.1 eV. The PAW data and the cutoff, of 561 eV, are the defaults of the DFT code.", "The remaining notes are on the crystal's structure and ground state.", "The ground state leaves out spin–orbit coupling, which is strong on Rh, and can change or remove the moments, and with them the order and any gap."]}, "run_times": {"this_property": ["r²SCAN single point (16 atoms, 216 k-points, spin-polarised): 38 s on 8 vCPUs (Intel Xeon).", "NumPy and SciPy, dipolar sum over the spin density: 7 s on 8 vCPUs (Intel Xeon).", "r²SCAN single point with force-theorem magnetic anisotropy, continued from the converged state (16 atoms, 216 k-points, 1,728-point k-mesh for the non-self-consistent bands, spin-polarised): 7.8 min on 8 vCPUs (Intel Xeon).", "Together these used 68 vCPU-minutes."]}}